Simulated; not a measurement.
{"formula": "BaAl2Te4", "space_group": "P4/nbm", "property": "self-trapping of a carrier as a small polaron", "of": {"carrier": "hole"}, "method": {"name": "r²SCAN+rVV10 supercell at one k-point, searched from several distortions in PBEsol, with the carrier's self-interaction avoided by taking its energy from an orbital of the distorted, neutral cell and its forces from a run with a twentieth of it, and corrected for the cell's size", "program": "VASP 6.6.1, with our DFT code for the permittivities, and pydefect 0.10.1 for the correction", "known_error": "In 34 cases in oxides and halides, of which only three were free holes, it agreed with measurement on whether a carrier traps itself."}, "notes": ["A starting distortion around a single atom was calculated for Te, and for no other element.", "The values leave out spin–orbit coupling.", "The remaining notes are on the crystal's structure and ground state.", "The gap in r²SCAN+rVV10 is typically 20 to 30% too narrow, by our tests.", "With spin–orbit coupling a gap in r²SCAN+rVV10 is usually too narrow, so it needn't be nearer the real one than the gap without."], "values": {"trapping_energy_eV": 0.0}, "structure": {"origin_choice": 2, "cell": {"a": 8.551, "c": 6.709}, "sites": [["Ba", "2a", 0.25, 0.25, 0], ["Al", "2c", 0.75, 0.25, 0], ["Al", "2d", 0.75, 0.25, 0.5], ["Te", "8m", 0.0821, 0.9179, 0.2513]], "relaxed_in": "r²SCAN+rVV10", "starting_structure": "a measured one from the Crystallography Open Database"}, "ground_state": {"method": "r²SCAN+rVV10", "program": "our DFT code", "energy_above_hull_meV_per_atom": 0, "magnetic_order": "none"}, "notes_on_the_results": {"notes": ["The supercell has 56 atoms, and its images lie 13.4 Å apart. In that cell, at one mean-value k-point, away from Γ, VASP relaxed four starting distortions with PBEsol, and then with r²SCAN+rVV10 the lowest that stayed localised and the likeliest that didn't. In r²SCAN+rVV10, at that k-point, the undistorted cell's highest filled orbital is 92% on Te and 6% on Al, counting only what lies within spheres about the atoms.", "No self-trapped hole was found. Held on and around one Te (one with 2 Al and 2 Ba neighbours), it costs 0.14 eV more than a free hole at the valence-band top, and is on the verge of spreading out. So the trapping energy is given as 0. A large polaron, wider than the cell, isn't ruled out."]}, "run_times": {"this_property": ["Our DFT code, r²SCAN single point, 2 runs (14 atoms): 11 s (24 k-points) and 13 s (72 k-points) on 4 vCPUs (AMD EPYC).", "Our DFT code, r²SCAN single point with band energies (14 atoms, 24 k-points, bands at 34 k-points): 9 s on 16 vCPUs (AMD EPYC).", "Our DFT code, r²SCAN single point with band energies (14 atoms, 24 k-points, bands at 11 k-points): 12 s on 4 vCPUs (AMD EPYC).", "Our DFT code, r²SCAN DFPT Γ-point phonons, permittivity and Born charges with their ground state (14 atoms, 36 k-points, further k-points of its own for the field's response): 14 min on 4 vCPUs (AMD EPYC 7R32).", "pydefect, finite-size charge corrections, 3 runs: 2 to 3 s each on 4 vCPUs (Intel Xeon), summing to 7 s."]}}